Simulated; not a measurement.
{"formula": "Zr2Ti5Co2Pd", "space_group": "P4/mbm", "property": "plasma frequency and Fermi velocity", "method": {"name": "r²SCAN", "program": "The DFT code and BoltzTraP2 26.3.1", "known_error": "In our tests on 28 metals, its plasma frequencies missed the measured ones by 13% in the median and were mostly too high, most of all in the magnets Fe and FeSn, at 1.7 and 2.6 times the measured."}, "notes": ["BoltzTraP2 interpolated the bands from 450 irreducible k-points. The sums over the Fermi surface are at 300 K, without spin–orbit coupling. The plasma frequency is Drude's, unscreened. All electrons are taken to have one mean free path λ, which isn't calculated. Correlations that make electrons heavier are left out.", "The remaining notes are on the crystal's structure and ground state.", "r²SCAN puts the magnetic metals Cr, Fe and Co too low in energy beside many of their compounds, so one that has been made can seem unstable, most of all where that element is among its competing phases."], "structure": {"cell": {"a": 10.371, "c": 3.094}, "sites": [["Zr", "4g", 0.1765, 0.6765, 0], ["Ti", "2c", 0, 0.5, 0.5], ["Ti", "8j", 0.0605, 0.2089, 0.5], ["Co", "4g", 0.3716, 0.8716, 0], ["Pd", "2a", 0, 0, 0]], "relaxed_in": "r²SCAN", "starting_structure": "a calculated one from the Alexandria database"}, "values": {"plasma_frequency_eV": 2.62, "rms_fermi_velocity_1e5_m_per_s": 2.01, "resistivity_times_mean_free_path_1e-16_ohm_m2": 16.4, "lowest_plasma_frequency_eV": 1.83, "highest_plasma_frequency_eV": 3.72, "resistivity_times_mean_free_path_along_best_axis_1e-16_ohm_m2": 8.84, "resistivity_times_mean_free_path_along_worst_axis_1e-16_ohm_m2": 28.9}, "ground_state": {"method": "r²SCAN", "program": "dft", "energy_above_hull_meV_per_atom": 52, "magnetic_order": "none"}, "notes_on_the_results": {"notes": ["The plasma frequency is 1.83 eV in the ab plane and 3.72 along c, with a root mean square of 2.62. On their own k-mesh, these sums have 1.08 states per eV and atom at the Fermi level.", "The resistivity times λ is 28.9 × 10⁻¹⁶ Ω m² in the ab plane and 8.84 along c, with a harmonic mean of 16.4."]}, "run_times": {"this_property": ["r²SCAN single point with band energies, 7 runs (20 atoms, 144 k-points): from 26 s (bands at 189 k-points) to 2.5 min (bands at 450 k-points) on 16 vCPUs, summing to 7.2 min.", "BoltzTraP2, band interpolation and Boltzmann transport, 4 runs (20 atoms, 19 bands): from 4 s (42 irreducible k-points) to 6 s (450 irreducible k-points) on 4 vCPUs (AMD EPYC), summing to 19 s.", "Together these used 1.9 vCPU-hours."]}}